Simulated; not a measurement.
{"formula": "Sr2In2O5", "space_group": "Ima2", "property": "point defect", "of": {"defect": "Cl on O's site", "site": ["O", "8c", 0.1385, 0.0782, 0.4436]}, "method": {"name": "HSE06 supercell at one k-point, with the atoms held where r²SCAN left them after a search in PBEsol, and corrected for its size", "program": "VASP 6.6.1, with our DFT code for the band gap and the permittivities, and pydefect 0.10.1 for the correction", "known_error": "Twenty donors' levels were 0.13 eV from measured ones on average, but the eight deeper than 0.1 eV were 0.3 off and the worst 1.2."}, "notes": ["Only the nearest neighbours are listed, so longer bonds may be left out.", "The remaining notes are on the crystal's structure and ground state.", "The gap of an oxide of Zn, Cd, In or tetravalent Sn in r²SCAN is often half the real one."], "caution": "Some of these results are doubtful; see the notes after them.", "values": {"host_band_gap_eV": 2.3, "stable_charges": [1, 0, -1], "transition_levels": [{"charges": "+1/0", "above_valence_band_eV": 2.28, "below_conduction_band_eV": 0.03, "kind": "shallow donor"}, {"charges": "0/-1", "above_valence_band_eV": 2.28, "below_conduction_band_eV": 0.03}]}, "structure": {"cell": {"a": 15.862, "b": 6.066, "c": 5.837}, "sites": [["Sr", "8c", 0.107, 0.025, 0], ["In", "4a", 0, 0, 0.4866], ["In", "4b", 0.25, 0.5634, 0.028], ["O", "4b", 0.25, 0.6178, 0.3858], ["O", "8c", 0.0161, 0.7442, 0.2403], ["O", "8c", 0.1385, 0.0782, 0.4436]], "relaxed_in": "r²SCAN", "starting_structure": "a measured one from the Crystallography Open Database"}, "ground_state": {"method": "r²SCAN", "program": "our DFT code", "energy_above_hull_meV_per_atom": 46, "magnetic_order": "none"}, "notes_on_the_results": {"notes": ["Charges from +1 to −1 were calculated, in a supercell of 90 atoms whose images lie 12.2 Å apart. There, at one mean-value k-point, away from Γ, VASP relaxed eleven defect structures with PBEsol, and then, with r²SCAN, the best at each charge that the defect held. A relaxation stops, often at its first step in the second functional, once it is predicted to gain under 4 meV more in the first or 8 meV in the second, and that gain is counted. One that runs out of steps may have up to 50 meV left. The size correction (after Kumagai and Oba) uses a static permittivity of 11.4 to 15.8 by axis. Of three sites it is on the one that is lowest at a charge of +1, by 0.89 and 0.91 eV in PBEsol. Its other charges were started only there, and on another site its levels may differ.", "VASP then ran HSE06 on two of the defect's structures and on the perfect cell, with the atoms held. Those are the states that were stable in r²SCAN or might become so, and the hybrid hasn't tested any other charge. The valence-band top is the perfect cell's highest level, moved by r²SCAN's step from its k-point to the true top, and the gap of 2.3 eV is HSE06's by our DFT code.", "As the Fermi level rises through the gap, the defect's charge goes from +1 to 0, then −1. (+1/0) is shallow: no deeper state of its electron was found, and a hydrogen-like model with a calculated band mass of 0.33 free-electron masses binds it by roughly 0.027 eV. (0/−1) lies 2.28 eV above the valence-band top and 0.03 eV below the conduction-band bottom.", "Counting from the valence-band top, the study from r²SCAN's energies, in the same gap, has (+1/−1) at 2.20 eV.", "At a charge of +1, it has 2 In at 2.61 to 2.84 Å and 4 Sr at 2.85 to 3.64 Å, where O had 2 In at 2.03 to 2.26 Å and 4 Sr at 2.48 to 3.71 Å, and lies 0.4 Å off the site, and one In atom has moved 1.0 Å away from the defect's site. At a charge of −1, it has 2 In at 2.57 to 2.77 Å and 3 Sr at 2.79 to 3.47 Å, where O had 2 In at 2.03 to 2.26 Å and 3 Sr at 2.48 to 3.30 Å, and lies 0.4 Å off the site, and one O atom has moved 1.5 Å away from the defect's site.", "At a charge of −1 the extra electrons spread widely from each of the search's usual starting structures that settled in PBEsol, whose conduction band lies too low. So four distorted starting structures were relaxed again at a k-point where that band lies 0.41 eV higher. The lowest structure that kept those electrons localised was relaxed in r²SCAN at the usual k-point, and kept them there too.", "A shallow level's depth isn't the hybrid's own, since the model takes its mass and permittivity from the study in r²SCAN. The level (0/−1) lies so near the conduction-band bottom that the charge −1 may not be stable."]}, "run_times": {"this_property": ["Our DFT code, r²SCAN single point (18 atoms, 32 k-points): 14 s on 4 vCPUs (Intel Xeon 6975P-C).", "Our DFT code, HSE06 single point (18 atoms, 64 k-points): 2.0 min on 16 vCPUs (AMD EPYC).", "Our DFT code, r²SCAN single point with band energies (18 atoms, 64 k-points, bands at 4 k-points): 25 s on 4 vCPUs (Intel Xeon).", "Our DFT code, r²SCAN DFPT Γ-point phonons, permittivity and Born charges with their ground state (18 atoms, 120 k-points, further k-points of its own for the field's response): 1.8 min on 16 vCPUs (AMD EPYC).", "pydefect, finite-size charge corrections, 13 runs: 2 s each on 4 vCPUs, summing to 26 s.", "Its runs, timed or not, include those on the perfect crystal, and the semilocal search for the defect's structures."]}}